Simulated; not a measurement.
{"formula": "CuMnO2", "space_group": "C2/m", "property": "Raman spectrum", "method": {"name": "harmonic modes at Γ, from force constants by displacements in r²SCAN+U, and Raman tensors by perturbation theory in PBEsol, with Placzek's formula for a powder's areas at 532 nm and 300 K, off resonance", "program": "The DFT code, with our own scripts for the modes, their symmetries and their areas", "known_error": "In our tests on 11 magnets with a gap, ten of them with a U, half of 62 measured Raman lines were met within 1.2%, and nine in ten within 3.8%."}, "notes": ["Strongest means of largest area. Widths aren't calculated, and a narrow line may stand taller.", "At third order the DFT code takes a magnet only in a GGA without a U, whose gap is usually far too narrow, and the response may then be several times too large. So the lines' areas, the permittivity and any longitudinal frequency are unsettled, and nothing that rests on them counts as a value.", "Only a few kinds of bond are examined in naming a mode's motion, so it may also stretch others.", "The magnetic order has less symmetry than the atoms, and the modes are averaged over its domains, so any splitting that it causes is left out.", "Scattering by magnons is left out.", "The remaining notes are on the crystal's structure and ground state.", "In our tests on oxides, the gap in r²SCAN with a U missed measured ones by 0.5 eV on average, and was about as often too wide as too narrow.", "r²SCAN+U can choose the wrong magnetic order, or give one to a crystal that really has none."], "caution": "Some of these results are doubtful; see the notes after them.", "structure": {"cell": {"a": 5.617, "b": 2.895, "c": 5.87, "beta": 103.99}, "sites": [["Cu", "2a", 0, 0, 0], ["Mn", "2d", 0, 0.5, 0.5], ["O", "4i", 0.0937, 0, 0.3197]], "relaxed_in": "r²SCAN+U (U = 1.7 eV on Mn)", "starting_structure": "a calculated one from the Materials Project"}, "values": {"lines_allowed_by_symmetry": 3, "strongest_line_cm-1": null, "strongest_line_percent_of_area": null, "strongest_line_efficiency_1e-9_per_cm_per_sr": null, "total_efficiency_1e-9_per_cm_per_sr": null, "lines": [{"frequency_cm-1": 317, "symmetry": "Ag", "area_percent_of_strongest": null, "kinetic_energy_and_motion": "O 100%; stretches Mn–O"}, {"frequency_cm-1": 390, "symmetry": "Bg", "area_percent_of_strongest": null, "kinetic_energy_and_motion": "O 100%; stretches Mn–O"}, {"frequency_cm-1": 672, "symmetry": "Ag", "area_percent_of_strongest": null, "kinetic_energy_and_motion": "O 100%; stretches Cu–O and Mn–O"}], "optical_modes_by_where_symmetry_allows_them": {"Raman": "2Ag + Bg", "infrared": "2Au + 4Bu"}, "mean_electronic_permittivity_in_PBEsol": null}, "ground_state": {"method": "r²SCAN+U", "program": "dft", "energy_above_hull_meV_per_atom": 0, "magnetic_order": "antiferromagnetic"}, "notes_on_the_results": {"notes": ["Those differ slightly, which adds to the error of any difference between the runs, and can by itself fail a check.", "By the unsettled areas, the line of largest area, at 317 cm⁻¹ and of symmetry Ag, has an efficiency of 79534 × 10⁻⁹ per cm and steradian, and 87% of the area of all the lines. Together, they have 91658 × 10⁻⁹ per cm and steradian.", "In the vibration at 317 cm⁻¹, with the largest move of an atom taken as 0.1 Å, the first-order changes of length include +0.02 Å for Cu–O (1.82 Å long) and −0.09 to +0.03 Å for Mn–O (1.94 to 2.27 Å long, and changing most at 2.27).", "With a least direct gap of only 0.67 eV in PBEsol, the Raman strengths are rough, and in our test a gap of 1.2 eV gave ZnO the wrong strongest line. They grow fast as a gap narrows, so any error in the gap shows in them, and a laser of 2.33 eV that is near the real gap, or above it, gives other strengths, by resonance.", "A separate calculation of its harmonic spectrum, by frozen waves, found no imaginary mode at its own wavevectors.", "The remaining notes are on the crystal's structure and ground state.", "In its magnetic order, a distortion strains the crystal by up to 0.3%, which is averaged out in the structure that is given."]}, "run_times": {"this_property": ["r²SCAN+U finite-difference Γ-point phonons with their ground state (8 atoms, 240 k-points, spin-polarised): 15 min on 16 vCPUs (Intel Xeon).", "PBEsol single point (8 atoms, 112 k-points, spin-polarised): 12 s on 4 vCPUs (Intel Xeon).", "PBEsol DFPT Raman tensors and χ⁽²⁾ with their ground state (8 atoms, 140 k-points, 1,120-point non-uniform k-mesh for the field's response in a reduced basis, spin-polarised): 85 min on 32 vCPUs (Intel Xeon).", "PBEsol single point (8 atoms, 112 k-points, spin-polarised): 16 s on 4 vCPUs (AMD EPYC).", "PBEsol single point (8 atoms, 420 k-points, spin-polarised): 23 s on 16 vCPUs (Intel Xeon).", "PBEsol single point with band energies, 3 runs (8 atoms, 420 k-points, spin-polarised): from 18 s (bands at 45 k-points) to 45 s (bands at 746 k-points) on 16 vCPUs (Intel Xeon), summing to 89 s.", "Together these used 50 vCPU-hours."]}}